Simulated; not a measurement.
{"formula": "TiV2Ru3", "space_group": "P4/mmm", "property": "relaxed structure and formation energy", "method": {"name": "r²SCAN", "program": "dft", "known_error": "On magnetic metals in our tests, it missed measured formation enthalpies by 0.08 eV per atom and volumes by 2% on average. Its competing phases and elements may have used any of our builds. Put on one zero, their energies agreed within 0.13 meV per atom in nine of ten, but about one magnetic run in fifty ended in another state."}, "notes": ["A learned potential took the relaxation's first steps, and DFT finished it. No distortion of lower symmetry was looked for, except any that an order of spins or orbitals brings, so the crystal may be unstable against one.", "The hull is built from a list of measured and predicted phases of these elements, in the same method. Most of those were relaxed by a learned potential and then loosely by DFT, which in a few left the potential's cell as it was.", "In our tests the cohesive energies of 22 transition metals missed by 0.4 eV per atom on average, and a compound carries its elements' errors in proportion.", "The states at the Fermi level are averaged over about 0.1 eV.", "A label such as Ru1 counts that element's sites, in the structure's order.", "The formation energy is relative to ω-Ti (lower in r²SCAN than its usual form), bcc V and hcp Ru.", "Our list of phases has no other structure of this formula, so none was compared.", "r²SCAN can give a metal moments that are too large, or that the real one lacks, and can choose the wrong order."], "caution": "Some of these results are doubtful; see the notes after them.", "values": {"formation_energy_eV_per_atom": -0.468, "energy_above_hull_meV_per_atom": 30, "cohesive_energy_eV_per_atom": 5.95, "band_gap_eV": 0.0, "states_at_fermi_level_per_eV_per_atom": 0.71, "unenhanced_sommerfeld_coefficient_mJ_per_K2_per_mol_of_atoms": 1.67, "density_g_per_cm3": 9.11, "volume_Å3_per_atom": 13.76, "magnetic_order": "ferromagnetic", "kind_of_order_is_decided_in_this_method": true, "net_moment_μB_per_formula_unit": 1.4, "dimensions_of_bonding": 3, "is_polar": false, "nearest_neighbours_Å": {"V–Ru": 2.6, "Ti–Ru": 2.64}, "neighbours": {"Ti": "8 Ru at 2.64 Å, 4 Ti at 3.03 Å and 2 V at 3.04 Å", "V": "8 Ru (4 at 2.60 and 4 at 2.61 Å), 5 V (1 at 2.94 and 4 at 3.03 Å) and 1 Ti at 3.04 Å", "Ru1": "8 V at 2.60 Å and 6 Ru (2 at 2.97 and 4 at 3.03 Å)", "Ru2": "4 V at 2.61 Å, 4 Ti at 2.64 Å and 6 Ru (1 at 2.97, 4 at 3.03 and 1 at 3.08 Å)"}, "lowest_mixture_of_other_formulas": [{"formula": "TiRu", "space_group": "Pm-3m", "share_of_atoms": 0.333, "formation_energy_eV_per_atom": -0.839, "structure_is_from": "the Materials Project"}, {"formula": "V5Ru3", "space_group": "Cmmm", "share_of_atoms": 0.333, "formation_energy_eV_per_atom": -0.367, "structure_is_from": "Alexandria"}, {"formula": "V3Ru5", "space_group": "Pbam", "share_of_atoms": 0.333, "formation_energy_eV_per_atom": -0.29, "structure_is_by_analogy": true}], "energy_above_that_mixture_meV_per_atom": 30}, "structure": {"cell": {"a": 3.027, "c": 9.011}, "sites": [["Ti", "1a", 0, 0, 0], ["V", "2g", 0, 0, 0.3371], ["Ru", "1d", 0.5, 0.5, 0.5], ["Ru", "2h", 0.5, 0.5, 0.1708]], "relaxed_in": "r²SCAN", "before_relaxation": {"source": "a calculated one from the Alexandria database", "space_group": "P4/mmm", "cell": {"a": 3.025, "c": 9.164}, "sites": [["Ti", "1a", 0, 0, 0], ["V", "2g", 0, 0, 0.3345], ["Ru", "1d", 0.5, 0.5, 0.5], ["Ru", "2h", 0.5, 0.5, 0.1699]]}}, "notes_on_the_results": {"notes": ["A distortion to a lower symmetry strains the crystal by up to 0.5% and shifts atoms by up to 0.09 Å, which is averaged out in the structure that is given."]}, "run_times": {"relaxation_and_ground_state": ["The learned potential PET-OMat, first guess at the structure, which DFT may not use (6 atoms): 10 s on 4 vCPUs (AMD EPYC).", "r²SCAN single point, 14 runs: from 7 s (6 atoms, 384 k-points, light settings) to 35 s (12 atoms, 192 k-points, spin-polarised, light settings) on 4 vCPUs (AMD EPYC), summing to 4.6 min.", "r²SCAN single point, 4 runs (spin-polarised): from 17 s (24 atoms, 96 k-points, light settings) to 25 s (12 atoms, 512 k-points) on 16 vCPUs (AMD EPYC), summing to 81 s.", "r²SCAN relaxation (6 atoms, 432 k-points, spin-polarised, 6 steps): 23 s on 4 vCPUs (AMD EPYC).", "r²SCAN relaxation, 2 runs (spin-polarised, 4 steps): 12 s (6 atoms, 1,024 k-points) and 29 s (12 atoms, 512 k-points) on 16 vCPUs (AMD EPYC).", "r²SCAN single point, 3 runs (12 atoms, spin-polarised, light settings): from 38 s (192 k-points) to 50 s (200 k-points) on 4 vCPUs (AMD EPYC), summing to 2.1 min.", "r²SCAN relaxation, 3 runs (12 atoms, spin-polarised): from 1.7 min (216 k-points, 6 steps) to 3.0 min (512 k-points, 5 steps) on 16 vCPUs (AMD EPYC), summing to 6.4 min.", "r²SCAN relaxation (12 atoms, 264 k-points, spin-polarised, 16 steps): 39 min on 4 vCPUs (Intel Xeon).", "r²SCAN single point, 2 runs (12 atoms, spin-polarised): 38 s (264 k-points) and 2.8 min (528 k-points) on 4 vCPUs (Intel Xeon).", "r²SCAN relaxation, 6 runs (12 atoms, spin-polarised): from 2.5 min (264 k-points, 2 steps) to 19 min (264 k-points, 14 steps) on 4 vCPUs (Intel Xeon), summing to 35 min.", "r²SCAN single point with band energies (12 atoms, 528 k-points, bands at 238 k-points, spin-polarised): 5.1 min on 4 vCPUs (Intel Xeon).", "Together these used 8.2 vCPU-hours."]}}